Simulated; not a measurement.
{"material": "amorphous Al₀.₅Ta₀.₅O₁.₄₅N₀.₃₆ on 4H-SiC", "family": "amorphous insulators on GaN and silicon carbide", "design": {"channel": "4H-SiC", "host": "Ta", "guest": "Al", "share": 0.5, "nitrogen": 0.2}, "what": "band alignment of amorphous Al₀.₅Ta₀.₅O₁.₄₅N₀.₃₆ on 4H-SiC(0001)", "method": "The line-up is the mean of 10 stacks in r²SCAN, and the insulator's edges are the median of 6 vibrating cells in dielectric-dependent PBE0. All were quenched with the learned potential PET-MAD. The channel's edges are HSE06's, with spin–orbit coupling. The code is our DFT code, but for the channel's lattice and spin–orbit shift and the permittivity, which are VASP's. The interfaces are abrupt, with no interlayer. A stack has a gap if r²SCAN gives it over 0.3 eV at its one k-point. The others are averaged in, and the barriers are unsound if they are the majority. The optical permittivity is from r²SCAN in VASP.", "check_against_measurements": {"summary": "Barriers for holes were compared with 18 photoemission values from three groups, mostly of simple oxides on GaN. A change of insulator within one group's values was 0.63 eV off, against 1.03 eV for predicting no change, but among the metal oxides alone it was hardly better than predicting no change. Barriers for electrons failed the same check (1.6 eV off, no better than no change), and oxynitrides, the interface's own dipole and the other properties are unchecked.", "properties": {"barrier for holes": {"bar": "missed, with an error in a change of 0.63 eV, where 0.5 was allowed and predicting no change gives 1.03", "least_change_taken_as_resolved": "0.65 eV"}}, "failed": {"barrier for electrons": "an error in a change of 1.63 eV, against a bar of 0.50 and 1.60 for predicting no change"}}, "known_limit": "Against 12 measured cases on GaN and SiC, ten of this method's conduction edges were within about 0.8 eV, as often high as low. MgO's was about 3 eV too low, and that of an oxide of Al and Ti 1.5 eV too high. So a change in the barrier for electrons between insulators was no better than predicting none.", "caveats": ["By our own rule, a cell is partly crystallised if its cations' strongest Bragg peak is over half a perfect crystal's. Glassy ones have 0.15 to 0.4 of it, and some lie between.", "The hybrid's gaps of these glasses can miss those of real films by about 2 eV either way. Silica's is 9.9 eV against a measured 8.9 (Afanas'ev and Stesmans, 2000), and MgO's barriers on GaN are 2.3 eV for holes and 0.1 for electrons, against a measured 1.2 and 2.8 (Supardan and colleagues, 2019)."], "against_photoemission": "This very pair wasn't compared. In the check's Al₂O₃ on 4H-SiC, the insulator's conduction edge over the channel's valence edge is 0.82 eV below one group's measured value, and the barrier for holes is 0.71 eV above one group's measured value. In the check's Al₂Hf₂O₇ on 4H-SiC, the insulator's conduction edge over the channel's valence edge is 0.24 eV below one group's measured value, and the barrier for holes is 1.01 eV above one group's measured value. Nitrogen moves the valence edge, and this design may miss by another amount.", "percent_of_stacks_with_a_gap": 100.0, "channel_gap_ev": 3.137, "values": {"electron_barrier_ev": 0.011, "hole_barrier_ev": 1.619, "insulator_gap_ev": 4.768, "density_g_cm3": 5.864, "optical_permittivity": 3.934}, "standard_errors_of_sampling": {"electron_barrier_ev": 0.142, "hole_barrier_ev": 0.122, "insulator_gap_ev": 0.122, "density_g_cm3": 0.064, "optical_permittivity": 0.076}, "partly_crystallised_but_counted_with_the_rest": {"stacks": "0 of 10", "cells_of_the_glass": "0 of 6"}, "definitions": "The barrier for holes is the channel's valence edge less the insulator's, and that for electrons is the insulator's conduction edge less the channel's. By our own rule, the glass's valence edge passes over one filled level for every 20 anions, which in oxides usually puts it 0.2 to 0.7 eV under the highest, and with nitrogen can put it further. Its conduction edge passes over up to as many empty levels that are spread over fewer than ten atoms.", "run_times": ["r²SCAN and HSE06 on the channel's crystal in our DFT code (8 atoms): 8 s on 16 vCPUs (Intel Xeon).", "melt, quench and vibrations of the glass with PET-MAD, 6 runs (107 atoms): 2,196 to 2,547 s each on 4 vCPUs (AMD EPYC).", "r²SCAN relaxation of the glass in our DFT code, 6 runs (107 atoms): 166 to 390 s each on 16 vCPUs (AMD EPYC, Intel Xeon).", "levels of the glass in our DFT code, once with HSE06 and twice with dielectric-dependent PBE0, 6 runs (107 atoms): 155 to 775 s each on 16 vCPUs (AMD EPYC, Intel Xeon).", "melt and quench of the insulator on the channel with PET-MAD, 10 runs (286 atoms): 1,105 to 1,803 s each on 16 vCPUs (AMD EPYC).", "r²SCAN relaxation of the stack in our DFT code, 10 runs (382 atoms): 246 to 665 s each on 16 vCPUs (Intel Xeon)."]}